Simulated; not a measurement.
{"material": "amorphous In₃₇Sn₃₆Zn₂₇ oxide", "family": "amorphous oxide semiconductors", "design": {"base": "Zn", "second": "Sn", "second_percent": 36, "third": "In", "third_percent": 37, "fourth": null, "fourth_percent": 0}, "nominal_atomic_percent": {"In": 14.54, "O": 60.71, "Sn": 14.15, "Zn": 10.61}, "method": "One cell of this glass, which learned potentials quenched from the melt and DFT then relaxed. One cell's values scatter about the glass's. Springs kept the hot anions from pairing. So fast a quench leaves more disorder than a real glass has, and the composition may really crystallise or unmix. VASP then calculated the cells in r²SCAN+rVV10 at one k-point, without spin. A cell counts as relaxed if no force is over 0.15 eV/Å. A learned potential proposes how the ions follow a strain or a field, and directions in which it slides are pinned. That can leave one cell's modulus a fifth too high. The moduli are Voigt's averages, an upper bound. Neighbours are counted within 1.32 times the cation's usual distance to its three nearest anions, and their means are over the cations. The mean bond length averages each kind of bond's median. The formation energy is from the elements' crystals and molecules, whose runs had their own cutoff and k-meshes, with no correction. The electrons' responses are plain r²SCAN's. ε∞ is from our DFT code, by perturbation theory on a 3×3×3 mesh, with the cells as VASP had relaxed them. The ions' part of κ is VASP's, with Born charges from a finite field at one k-point. The spectrum is VASP's, of independent electrons on a 3×3×3 mesh, with the empty bands raised by HSE06's shift. Tauc's line is fitted where α is 30,000 to 200,000 per cm, and no gap is given where it ends well below the cells' lowest transitions. The index is at 633 nm, from our DFT code's ε∞, with that spectrum's dispersion.", "check_against_measurements": {"summary": "Against measurements on dense films and bulk glasses of oxides and oxynitrides, this method's mean error, and its root-mean-square error in a change, were: density 1% low and 5% (45 cases); Young's modulus 18% low and 21% (29 cases); index 1% high and 3% (34 cases); dielectric constant κ 3% low and 37% (76 cases); Tauc gap 13% low and 23% (31 cases, and 1 with no value). Over amorphous materials of all sorts, they were 1% high and 2% for 50 bond lengths, and 1% high and 13% for 53 coordination numbers. No formation energy or thermal conductivity was compared. Those cases had ε∞ from VASP's finite field at one k-point, so the index and κ with our DFT code's ε∞ haven't been compared with measurements.", "properties": {"density": {"bar": "met", "least_change_taken_as_resolved": "12%"}, "Young's modulus": {"bar": "missed, with an error in a change of 21% (23% among films), against a bar of 11% and 64% for predicting no change", "least_change_taken_as_resolved": "26%"}, "refractive index": {"bar": "missed, with an error in a change of 4.1% among films, against a bar of 3.5% and 19% for predicting no change", "least_change_taken_as_resolved": "7%"}, "dielectric constant κ": {"bar": "missed, with an error in a change of 37% (45% among films), against a bar of 15% and 90% for predicting no change", "least_change_taken_as_resolved": "57%"}, "mean bond length": {"bar": "missed, with an error in a change of 2.7% among films, against a bar of 2% and 22% for predicting no change", "least_change_taken_as_resolved": "4%"}, "mean coordination number": {"bar": "missed, with an error in a change of 13% (15% among films), against a bar of 10% and 69% for predicting no change", "least_change_taken_as_resolved": "17%"}}}, "atoms_in_the_cell": {"In": 14, "O": 60, "Sn": 14, "Zn": 11}, "density_g_per_cm3": 6.682, "youngs_modulus_gpa": 122.268, "mean_coordination": 5.487, "mean_bond_length_angstrom": 2.104, "formation_energy_ev_per_atom": -1.73, "static_dielectric_constant": 14.889, "refractive_index": 2.181, "bulk_modulus_gpa": 121.013, "shear_modulus_gpa": 45.91, "electronic_dielectric_constant": 4.477, "hse06_gap_between_levels_at_gamma_ev": 2.129, "failures": [], "structure_from_the_learned_potential": {"cubic_cell_side_angstrom": 10.722, "positions_angstrom": {"In": [[8.926, 2.931, 8.575], [0.916, 3.004, 10.497], [4.815, 7.577, 6.888], [6.074, 3.384, 9.604], [6.186, 0.631, 7.393], [6.471, 4.469, 6.862], [0.804, 5.663, 8.531], [7.884, 8.108, 5.865], [0.568, 8.867, 3.896], [6.604, 0.899, 0.78], [8.874, 9.464, 10.41], [5.198, 7.174, 3.626], [7.656, 9.208, 2.798], [4.0, 5.776, 9.936]], "O": [[1.63, 9.473, 8.184], [6.683, 6.523, 6.71], [7.625, 0.512, 5.831], [3.927, 9.081, 5.602], [1.472, 2.501, 4.284], [0.119, 9.902, 10.273], [3.44, 7.972, 2.836], [3.678, 5.091, 1.351], [0.587, 4.859, 6.476], [4.247, 6.325, 5.308], [0.945, 10.131, 5.612], [5.138, 2.407, 0.737], [8.617, 5.378, 1.524], [7.015, 2.515, 7.717], [8.846, 8.065, 1.375], [10.284, 2.737, 1.611], [2.117, 2.547, 1.53], [6.391, 8.68, 4.439], [6.052, 8.04, 1.785], [7.393, 3.712, 5.17], [0.559, 10.566, 2.662], [1.999, 1.584, 9.133], [4.365, 10.156, 8.172], [7.348, 3.135, 2.592], [0.083, 7.119, 9.94], [8.553, 6.598, 4.394], [5.257, 1.326, 5.495], [10.089, 1.662, 9.752], [7.313, 10.62, 9.42], [10.259, 1.887, 6.952], [5.245, 10.049, 0.116], [0.978, 7.344, 5.301], [5.937, 5.1, 0.194], [3.204, 3.856, 6.164], [0.873, 5.127, 1.282], [10.318, 4.3, 9.492], [4.87, 7.437, 8.975], [9.23, 9.309, 4.513], [2.747, 10.248, 0.579], [3.403, 0.507, 3.686], [6.392, 0.378, 3.051], [4.805, 4.495, 8.257], [9.745, 10.021, 7.512], [9.493, 7.194, 7.086], [7.713, 2.49, 10.457], [6.217, 5.502, 2.986], [7.582, 7.794, 9.795], [10.043, 4.354, 4.055], [8.393, 10.682, 1.397], [4.696, 1.886, 8.843], [4.787, 3.16, 3.676], [2.769, 1.433, 6.595], [6.511, 9.089, 7.244], [2.086, 5.22, 3.703], [2.392, 4.3, 9.37], [7.766, 4.744, 8.554], [2.864, 7.372, 0.202], [0.709, 7.564, 2.257], [9.208, 1.551, 4.132], [2.458, 6.592, 7.566]], "Sn": [[0.34, 0.386, 8.647], [2.812, 10.185, 6.736], [5.279, 3.994, 1.952], [8.06, 4.852, 3.585], [2.251, 0.649, 2.102], [7.047, 1.847, 4.338], [3.47, 2.264, 4.823], [3.249, 2.99, 8.022], [2.357, 5.754, 5.703], [6.022, 9.043, 9.242], [9.627, 0.309, 5.714], [2.394, 6.447, 2.041], [0.867, 3.748, 2.828], [10.148, 6.594, 1.028]], "Zn": [[8.132, 6.576, 8.37], [0.289, 8.458, 6.987], [1.54, 8.621, 10.233], [3.742, 0.454, 9.832], [7.026, 6.674, 0.783], [0.116, 3.147, 5.615], [4.187, 8.773, 1.154], [9.743, 0.995, 2.337], [8.632, 3.498, 0.982], [5.067, 10.267, 4.395], [10.118, 6.093, 5.427]]}}, "structure_relaxed_by_dft": {"cubic_cell_side_angstrom": 10.714, "positions_angstrom": {"In": [[8.914, 2.916, 8.572], [0.917, 3.02, 10.497], [4.768, 7.551, 6.903], [6.068, 3.374, 9.598], [6.182, 0.624, 7.381], [6.45, 4.466, 6.846], [0.794, 5.661, 8.508], [7.857, 8.103, 5.869], [0.6, 8.857, 3.898], [6.611, 0.904, 0.8], [8.873, 9.449, 10.392], [5.191, 7.17, 3.621], [7.673, 9.188, 2.802], [3.997, 5.776, 9.924]], "O": [[1.625, 9.455, 8.187], [6.655, 6.522, 6.715], [7.633, 0.483, 5.827], [3.922, 9.073, 5.601], [1.467, 2.502, 4.286], [0.125, 9.892, 10.279], [3.416, 7.974, 2.846], [3.673, 5.097, 1.333], [0.592, 4.857, 6.477], [4.241, 6.315, 5.293], [0.953, 10.133, 5.612], [5.128, 2.4, 0.738], [8.619, 5.36, 1.529], [7.009, 2.503, 7.699], [8.828, 8.045, 1.368], [10.288, 2.732, 1.612], [2.132, 2.556, 1.532], [6.387, 8.678, 4.43], [6.045, 8.036, 1.788], [7.398, 3.71, 5.165], [0.576, 10.55, 2.659], [1.994, 1.592, 9.127], [4.35, 10.148, 8.177], [7.335, 3.118, 2.595], [0.083, 7.11, 9.916], [8.526, 6.605, 4.386], [5.272, 1.355, 5.476], [10.078, 1.659, 9.763], [7.317, 10.615, 9.408], [10.245, 1.883, 6.951], [5.249, 10.056, 0.129], [0.981, 7.336, 5.306], [5.942, 5.088, 0.194], [3.195, 3.86, 6.163], [0.875, 5.116, 1.266], [10.304, 4.295, 9.479], [4.859, 7.436, 8.985], [9.24, 9.293, 4.51], [2.742, 10.245, 0.566], [3.416, 0.511, 3.675], [6.411, 0.384, 3.048], [4.793, 4.495, 8.252], [9.741, 10.01, 7.524], [9.482, 7.181, 7.078], [7.705, 2.475, 10.451], [6.21, 5.496, 2.981], [7.574, 7.785, 9.783], [10.034, 4.36, 4.048], [8.403, 10.663, 1.391], [4.688, 1.89, 8.828], [4.704, 3.227, 3.66], [2.779, 1.433, 6.586], [6.491, 9.084, 7.239], [2.077, 5.224, 3.692], [2.379, 4.309, 9.357], [7.762, 4.729, 8.528], [2.865, 7.375, 0.203], [0.693, 7.543, 2.263], [9.227, 1.547, 4.138], [2.485, 6.593, 7.556]], "Sn": [[0.341, 0.385, 8.66], [2.81, 10.178, 6.74], [5.265, 3.996, 1.942], [8.051, 4.851, 3.577], [2.26, 0.654, 2.095], [7.084, 1.833, 4.343], [3.463, 2.269, 4.817], [3.236, 2.992, 8.017], [2.355, 5.747, 5.689], [6.015, 9.041, 9.241], [9.636, 0.296, 5.716], [2.389, 6.445, 2.031], [0.87, 3.75, 2.83], [10.138, 6.583, 1.012]], "Zn": [[8.109, 6.565, 8.36], [0.282, 8.443, 6.998], [1.556, 8.62, 10.208], [3.751, 0.469, 9.839], [7.016, 6.665, 0.779], [0.098, 3.143, 5.61], [4.188, 8.774, 1.159], [9.746, 0.988, 2.328], [8.628, 3.481, 0.987], [5.071, 10.257, 4.381], [10.102, 6.091, 5.414]]}}, "run_times": ["r²SCAN response to a field in our DFT code, 4 runs (97 to 104 atoms): 28 to 34 s each on one H100."]}